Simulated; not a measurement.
{"formula": "LiTi2CoIr2Al2", "space_group": "P-4m2", "property": "magnetic ground state among collinear orders", "method": {"name": "r²SCAN", "program": "dft", "known_error": "On metals of V to Ni other than oxides and halides in our tests, it told rightly whether a magnet has a net moment or is an antiferromagnet in 82 of 96, made strong magnets' net moments 14% too large on average, and gave moments to 13 of 22 that have no magnetic order. Its competing phases and elements may have used any of our builds. Put on one zero, their energies agreed within 0.13 meV per atom in nine of ten, but about one magnetic run in fifty ended in another state."}, "notes": ["The moments are spins alone, and a site's is that within a sphere whose radius is about 0.4 of its atom's shortest bond.", "A label such as Ir1 counts that element's sites, in the structure's order.", "The values with spin–orbit coupling rest on a further run, with no atom moved and the spins started along c. All the others leave it out.", "r²SCAN puts the magnetic metals Cr, Fe and Co too low in energy beside many of their compounds, so one that has been made can seem unstable, most of all where that element is among its competing phases.", "Plain r²SCAN's moments in the antiferromagnetic metals that we tested were about right where the measured ones are large, but 1 to 2 μB too high where those are about 2 μB or less. Plain r²SCAN also gives moments, small or large, to many metals that have no magnetic order."], "caution": "Some of these results are doubtful; see the notes after them.", "structure": {"cell": {"a": 4.26, "c": 6.046}, "sites": [["Li", "1a", 0, 0, 0], ["Ti", "2g", 0, 0.5, 0.2527], ["Co", "1c", 0.5, 0.5, 0.5], ["Ir", "1b", 0.5, 0.5, 0], ["Ir", "1d", 0, 0, 0.5], ["Al", "2g", 0, 0.5, 0.7481]], "relaxed_in": "r²SCAN", "starting_structure": "a calculated one from the Open Quantum Materials Database"}, "values": {"magnetic_order": "antiferromagnetic", "kind_of_order_is_decided_in_this_method": true, "net_moment_μB_per_formula_unit": 0.0, "site_moments_μB": {"Co": [1.44, -1.44], "Ir1": [0.07, -0.07]}, "with_spin_orbit": {"sizes_of_spin_moments_μB": {"Co": 1.44}}, "without_it_on_the_same_k_points": {"sizes_of_spin_moments_μB": {"Co": 1.44}}, "list_of_orders": [{"order": "the ground state's order (spins opposed in all of the Co–Co pairs at 4.26 Å and none at 6.03 Å)", "energy_meV_per_magnetic_atom": -16.5}, {"order": "parallel spins", "energy_meV_per_magnetic_atom": 0}, {"order": "spins opposed in all of the Co–Co pairs at 4.26 Å and 1/3 at 6.03 Å", "energy_meV_per_magnetic_atom": 53}, {"order": "spins opposed in none of the Co–Co pairs at 4.26 Å and 1/3 at 6.03 Å", "energy_meV_per_magnetic_atom": 60}]}, "ground_state": {"method": "r²SCAN", "program": "dft", "energy_above_hull_meV_per_atom": 6}, "notes_on_the_results": {"notes": ["By their coarse meshes of k-points, the list's energies can be several meV off.", "Spins are opposed in all of the Co–Co pairs at 4.26 Å and in none at 6.02 Å. The spins form alternating (110) layers, 3.0 Å apart.", "This is the lowest state found from seven collinear starts. The list's distances and energies, per Co, are from rougher runs with fewer k-points, on the structure relaxed from parallel spins. With the two compared states relaxed and with the full k-points, this state lies 17.8 meV per Co below parallel spins. The list leaves out further states, from +128 up."]}}